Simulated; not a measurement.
{"formula": "K4Ru2OF10", "space_group": "I4/mmm", "property": "electric field gradients and quadrupole couplings", "method": {"name": "r²SCAN", "program": "dft", "known_error": "In our tests on 74 crystals, 83 quadrupole couplings of various elements lay typically 10% from the measured ones, and within 25% four times in five, though small ones can be far off."}, "notes": ["The gradients are for atoms at rest. Vzz is the tensor's principal value of largest size. A coupling is the size of eQVzz/h, for the isotope's tabulated quadrupole moment Q (Stone, IAEA, INDC(NDS)-0833, 2021). A site's number counts its element's sites in the structure's order."], "structure": {"cell": {"a": 6.034, "c": 15.235}, "sites": [["K", "4c", 0, 0.5, 0], ["K", "4d", 0, 0.5, 0.25], ["Ru", "4e", 0, 0, 0.1156], ["O", "2a", 0, 0, 0], ["F", "4e", 0, 0, 0.24], ["F", "16m", 0.2309, 0.2309, 0.1205]], "relaxed_in": "r²SCAN", "starting_structure": "a guess, made by putting other elements into another crystal's structure, and relaxing or resizing it with learned potentials"}, "values": {"sites": {"K1": {"Vzz_1e21_V_per_m2": -1.11, "asymmetry": 0.08, "Vzz_axis": "along c", "isotope": "39K", "quadrupole_coupling_size_MHz": 1.62, "highest_NQR_line_MHz": 0.809}, "K2": {"Vzz_1e21_V_per_m2": 0.193, "asymmetry": 0.0, "Vzz_axis": "along c", "isotope": "39K", "quadrupole_coupling_size_MHz": 0.282, "highest_NQR_line_MHz": 0.141}, "Ru": {"Vzz_1e21_V_per_m2": 9.4, "asymmetry": 0.0, "isotope": "101Ru", "quadrupole_coupling_size_MHz": 105, "highest_NQR_line_MHz": 31.4}, "O": {"Vzz_1e21_V_per_m2": -0.79, "asymmetry": 0.0, "isotope": "17O", "quadrupole_coupling_size_MHz": 0.491, "highest_NQR_line_MHz": 0.147}, "F1": {"Vzz_1e21_V_per_m2": 9.01, "asymmetry": 0.0}, "F2": {"Vzz_1e21_V_per_m2": 13.2, "asymmetry": 0.19}}}, "ground_state": {"method": "r²SCAN", "program": "dft", "energy_above_hull_meV_per_atom": 21, "magnetic_order": "none"}, "notes_on_the_results": {"notes": ["The remaining notes are on the crystal's structure and ground state.", "At its size, the gap in r²SCAN is typically 20 to 40% too narrow, by our tests, and can be under half the real one."]}, "run_times": {"this_property": ["r²SCAN single point with electric field gradients (17 atoms, 147 k-points): 19 s on 4 vCPUs (Intel Xeon)."]}}